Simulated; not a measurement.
{"formula": "CoTeO4", "space_group": "P2_1/c", "property": "lattice thermal conductivity", "of": {"temperature_K": 300}, "method": {"name": "the phonons' Boltzmann equation with three-phonon, four-phonon and isotope scattering but none by spins, and wave-like tunnelling between branches, on forces from r²SCAN+U", "program": "The DFT code, phono3py 4.13 and FourPhonon 1.3, with our own scripts for the force constants", "known_error": "In our test of r²SCAN near 300 K on 44 crystals that are bonded in three dimensions, it lay typically 13% above single crystals' measured values and 50% above polycrystals', and one in ten was off by a factor of 2. None of those was a metal or a magnet, or held hydrogen."}, "notes": ["The conductivity is a mean over directions, for the perfect lattice as it is at 0 K, whether or not that survives to this temperature.", "The force constants were fitted to the forces in 58 randomly displaced supercells, with Born charges found by perturbation theory with PBEsol+U, on the crystal as relaxed in that, with a U of 3.32 eV on Co.", "The forces are those of the antiferromagnetic state that was calculated, at 0 K. Heat that the spins carry is left out, and so is their scattering of phonons. That scattering would lower the lattice's part, above all where the spins are disordered. In our test at 300 K, MnF₂, MnO and MnTe, and NiO and Fe₂O₃ with a U, came out at 0.7 to 1.4 times their measured conductivities, but Cr₂O₃ at 3.4 times.", "The strongest bonds set the cubic forces' share, which says little of a loosely held atom.", "The carriers' medians are weighted by the heat that each mode carries, and that of the free path needn't be the product of the other two. These medians follow whichever modes still carry the heat, so more scattering can raise them.", "Branches are counted from the lowest at each wavevector.", "The phonons' mesh has 729 wavevectors, and a listed mode's share of the heat is that of all its equivalent wavevectors together. The modes nearest Γ also stand for the longer waves that the mesh misses, so their shares, and those of the lowest frequencies, depend on the mesh.", "Tunnelling between branches is in the conductivity, and is left out of the shares of the heat and of the medians.", "The grains' walls are taken to scatter every phonon. The values by axis within one grain include tunnelling.", "The crystal is taken as perfectly ordered, and any mixing of its elements on one kind of site, as in a solid solution, would usually lower the conductivity, and greatly if their masses differ widely.", "An element's sites are numbered in the order in which the structure lists them.", "The heat capacity and the diffusivity too are the vibrations' alone.", "Wavevectors q are in the reciprocal axes of the conventional cell.", "The values leave out spin–orbit coupling.", "The remaining notes are on the crystal's structure and ground state.", "In our tests on oxides, the gap in r²SCAN with a U missed measured ones by 0.5 eV on average, and was about as often too wide as too narrow.", "r²SCAN+U can choose the wrong magnetic order, or give one to a crystal that really has none."], "structure": {"cell": {"a": 5.584, "b": 4.679, "c": 5.568, "beta": 112.35}, "sites": [["Co", "2a", 0, 0, 0], ["Te", "2d", 0.5, 0, 0.5], ["O", "4e", 0.1768, 0.1795, 0.3658], ["O", "4e", 0.3547, 0.7219, 0.6756]], "relaxed_in": "r²SCAN+U (U = 2.3 eV on Co)", "starting_structure": "a calculated one from the Materials Project"}, "values": {"conductivity_W_per_m_K": 17, "conductivity_by_axis_W_per_m_K": {"a": 13, "b": 15, "c": 20}, "principal_conductivities_W_per_m_K": [13, 15, 22], "isotopically_pure_conductivity_W_per_m_K": 17, "conductivity_in_100_nm_grains_W_per_m_K": 10, "conductivity_by_axis_within_one_100_nm_grain_W_per_m_K": {"a": 8.0, "b": 9.7, "c": 13}, "frequency_below_which_heat_is_carried_in_100_nm_grains_cm-1": {"50%": 112, "90%": 229}, "percent_of_heat_by_the_lowest_three_branches_in_100_nm_grains": 67, "lattice_thermal_diffusivity_mm2_per_s": 6.1, "isochoric_heat_capacity_MJ_per_m3_K": 2.74, "heat_carriers": {"median_free_path_nm": 48, "median_speed_km_per_s": 3.6, "median_lifetime_ps": 13, "percent_of_heat_capacity_that_carries_half_the_heat": 1.7}, "frequency_below_which_heat_is_carried_cm-1": {"50%": 90, "90%": 197}, "percent_of_heat_by_frequency_cm-1": {"0 to 50": 18, "50 to 100": 40, "100 to 150": 23, "150 to 200": 9, "200 to 250": 4, "250 to 300": 2, "over 300": 3}, "percent_of_heat_by_branch": {"1": 33, "2": 23, "3": 22, "4": 3, "5": 2, "6": 3, "7 to 36": 14}, "modes_that_carry_the_most_heat": [{"branch": 3, "at": "q = (0, 0, 1/9)", "equivalent_wavevectors": 2, "frequency_cm-1": 53, "speed_km_per_s": 7.3, "lifetime_ps": 67, "percent_of_heat": 3.1}, {"branch": 3, "at": "q = (1/9, 0, 0)", "equivalent_wavevectors": 2, "frequency_cm-1": 51, "speed_km_per_s": 7.2, "lifetime_ps": 53, "percent_of_heat": 2.3}, {"branch": 1, "at": "q = (1/9, 1/9, 0)", "equivalent_wavevectors": 4, "frequency_cm-1": 37, "speed_km_per_s": 3.9, "lifetime_ps": 70, "percent_of_heat": 1.7}, {"branch": 3, "at": "q = (0, 1/9, 1/9)", "equivalent_wavevectors": 4, "frequency_cm-1": 78, "speed_km_per_s": 7.0, "lifetime_ps": 21, "percent_of_heat": 1.6}, {"branch": 1, "at": "q = (1/9, 1/9, −1/9)", "equivalent_wavevectors": 4, "frequency_cm-1": 29, "speed_km_per_s": 2.5, "lifetime_ps": 140, "percent_of_heat": 1.4}, {"branch": 2, "at": "q = (0, 0, 1/9)", "equivalent_wavevectors": 2, "frequency_cm-1": 33, "speed_km_per_s": 4.8, "lifetime_ps": 69, "percent_of_heat": 1.3}, {"branch": 1, "at": "q = (1/9, 0, −1/9)", "equivalent_wavevectors": 2, "frequency_cm-1": 30, "speed_km_per_s": 4.1, "lifetime_ps": 89, "percent_of_heat": 1.3}, {"branch": 3, "at": "q = (1/9, 0, −1/9)", "equivalent_wavevectors": 2, "frequency_cm-1": 48, "speed_km_per_s": 6.2, "lifetime_ps": 37, "percent_of_heat": 1.2}], "heat_capacity_weighted_anharmonic_linewidth_percent_of_frequency": 1.0, "cubic_forces_at_classical_thermal_displacements_percent_of_harmonic": 13, "four_phonon_percent_of_heat_carrying_phonons_scattering": 4, "tunnelling_percent_of_conductivity": 1}, "ground_state": {"method": "r²SCAN+U", "program": "dft", "energy_above_hull_meV_per_atom": 0, "magnetic_order": "antiferromagnetic"}, "notes_on_the_results": {"notes": ["The direction of the lowest principal value lies along a.", "The conductivity would be 4% higher without four-phonon scattering, and 1% higher in the relaxation-time approximation.", "Our own correction for the longest sound waves, which phono3py's mesh samples poorly, gives 10% of the conductivity.", "By the fitted force constants, the lowest optical mode at Γ is 114 cm⁻¹, with 100% of its kinetic energy on O (76% on O2 and 24% on O1); and the lowest mode of the waves that double the cell, at q = (1/2, 0, 0), is 81 cm⁻¹, moving the atoms mostly along c, with 80% of its kinetic energy on Te and 20% on O (14% on O2). A mode can be low because its atoms are heavy, so these shares needn't show which atom is held most loosely.", "A separate calculation of its harmonic spectrum, by frozen waves, found no imaginary mode at its own wavevectors."]}, "run_times": {"this_property": ["Drawing of randomly displaced supercells: 2 s on 4 vCPUs (AMD EPYC).", "r²SCAN+U single point, 62 runs (spin-polarised): from 45 s (72 atoms, 12 k-points) to 3.1 min (120 atoms, 12 k-points) on 16 vCPUs (AMD EPYC), summing to 95 min.", "PBEsol+U single point, 4 runs (24 atoms, spin-polarised): from 10 s (24 k-points, light settings) to 18 s (32 k-points) on 4 vCPUs (AMD EPYC), summing to 55 s.", "PBEsol+U single point, 2 runs (24 atoms, spin-polarised): 16 s (144 k-points) and 17 s (192 k-points) on 16 vCPUs (AMD EPYC).", "PBEsol+U search for the lowest filling of the orbitals, 2 runs (24 atoms, 12 k-points, spin-polarised, light settings): 9 to 40 s each on 4 vCPUs (AMD EPYC).", "PBEsol+U relaxation (24 atoms, 72 k-points, spin-polarised, 6 steps): 22 s on 16 vCPUs (AMD EPYC).", "PBEsol+U single point with band energies, 3 runs (24 atoms, 144 k-points, spin-polarised): from 16 s (bands at 20 k-points) to 40 s (bands at 153 k-points) on 16 vCPUs (AMD EPYC), summing to 72 s.", "PBEsol+U DFPT permittivity and Born charges with their ground state (24 atoms, 144 k-points, further k-points of its own for the field's response, spin-polarised): 5.2 min on 16 vCPUs (AMD EPYC).", "phono3py and FourPhonon, phonon Boltzmann transport with three-phonon scattering and randomly sampled four-phonon processes, after a fit of force constants to given forces (12 atoms, 729 three-phonon q-points): 6.9 min on 16 vCPUs (AMD EPYC).", "Together these used 29 vCPU-hours."]}}